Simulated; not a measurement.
{"reaction": "Hf(SiCl3)(NMe2)3 → Hf(NMe2)3 + SiCl3", "what": "Loss of SiCl3 from tris(dimethylamido)(trichlorosilyl)hafnium as a radical, in the gas", "ligands": {"SiCl3": "trichlorosilyl", "NMe2": "dimethylamido"}, "about": "Each species is calculated as one uncharged molecule in vacuum, in its lowest form found, whatever its form in a real solid, liquid or vapour. Molecules are chosen to fill series, and some have never been made.", "series": ["Loss of SiCl3 from M(SiCl3)(NMe2)3 as a radical, in the gas", "Loss of X from Hf(NMe2)3X as a radical, in the gas"], "method": {"program": "The DFT code, in Gaussian basis sets, with all electrons and scalar relativity (X2C).", "structures": "Shapes, conformers and spins were searched with the learned potential OrbMol-v2. The lowest few of each spin were then relaxed in PBE0-D3(BJ), which also gave the harmonic vibrations. That used x2c-TZVPPall on C and H, and the energies' basis on other atoms.", "energies": "Single points on those structures, each with a search for lower electronic states, in x2c-TZVPPall (quadruple zeta from K on) with added diffuse functions, and with no counterpoise correction. Open shells are unrestricted, and so is a singlet where that lowers it. Each species has the spin that is lowest in ωB97M-V, which is the main method. ωB97M(2) is a double hybrid. Its second-order term can fail badly for a partly filled d shell, above all in the first row.", "CCSD(T)": "On restricted Hartree–Fock orbitals, in x2c-TZVPPall, plus MP2's change on going to x2c-QZVPPall with added diffuse functions. Hf to Hg instead have cc-pwCVTZ-PP and cc-pwCVQZ-PP, with core potentials. The valence is correlated, with any shells just under it, and the rest is frozen. It isn't extrapolated to a complete basis.", "thermal_terms": "An ideal gas at 1 bar, of rigid rotors with PBE0-D3(BJ)'s unscaled harmonic vibrations. The entropy of modes under about 100 cm⁻¹ is damped by Grimme's formula. Only one conformer counts, so entropies and free energies of floppy molecules are rough. All the methods share these terms, and the spin–orbit shift.", "charges_and_bond_orders": "Intrinsic charges and spin populations come from the DFT code's own form of intrinsic atomic orbitals, and bond orders are Wiberg–Mayer indices in similar orbitals.", "spin_orbit_coupling": "Its shift is that of self-consistent two-component PBE0, in a triple-zeta basis with spin–orbit core potentials on heavy atoms. A light degenerate radical has its first-order lowering instead, and a free F, Cl or Br atom has its hydride's shift plus that lowering (an atom's from the DFT code's built-in PBE atom)."}, "check_against_measurements": "This reaction counts as unchecked, as the check had too few cases like it. On 30 measured transition metals' bond enthalpies (nearly all to F, Cl or methyl, and none of them to Zr or Hf), ωB97M-V is off by a mean of 18 kJ/mol (4.8%), and passes the marks that were set beforehand.", "check_of_the_search": "Of 139 random reactions that were searched again, with 2.5 times the effort and other random starts, 0 of 263 species and 2 of 32 saddles came out over 4 kJ/mol lower. The largest fall in a barrier was 41 kJ/mol (13%). The reaction enthalpies moved by a mean of 0.1 kJ/mol (0.04%). That leaves out 1 whose repeat hadn't ended.", "products_less_reactants": {"enthalpy_at_298_K_kJ_per_mol": {"ωB97M-V": 348.3, "PBE0-D3(BJ)": 331.3, "r²SCAN-D4": 315.6, "ωB97M(2)": 348.9, "CCSD(T)": 344.8}, "agreement": "The 5 values agree on its sign. They span 33 kJ/mol, or 10% of ωB97M-V's.", "its_parts_kJ_per_mol": {"ωB97M-V electronic energy": 355.0, "spin–orbit shift": 0.2, "PBE0-D3(BJ) zero-point energy": -5.6, "heating to 298 K": -1.3}, "PBE0-D3(BJ)_entropy_at_298_K_J_per_mol_K": 192, "ωB97M-V_Gibbs_energy_at_1_bar_kJ_per_mol": {"298 K": 291, "500 K": 249, "700 K": 208}, "D3(BJ)_dispersion's_part_of_PBE0's_value_kJ_per_mol": 25.9}, "the_broken_bond_in_PBE0-D3(BJ)": {"ligand": "SiCl3", "distances_Å": {"Hf–Si": 2.73}, "bond_order": 0.67, "relaxed_force_constant_N_per_m": 104, "ligand's_intrinsic_charge_e": -0.46, "ligand's_Bader_charge_e": -0.64, "electronic_energy_to_part_the_unrelaxed_fragments_kJ_per_mol": 353, "their_relaxation_afterwards_kJ_per_mol": {"the rest": -4, "the ligand": -11}}, "ceilings_on_the_rate": {"method": "A rough ceiling, as no path was searched: the equilibrium constant, times the rate at which the two products would rejoin if every collision of hard spheres 5 Å across did so, and at most kT/h. A barrier to rejoining, a change of spin or the need to line up makes the real rate lower, perhaps by powers of ten. It's the forward rate alone, in the high-pressure limit, so a small molecule at a reactor's pressure can be far slower, and a surface far faster. The rates aren't checked against measurements, and an error of 10 kJ/mol changes one 8-fold at 300 °C. The methods share their entropies, whose error can be tenfold too, and isn't in the spread.", "200 °C": {"log10_of_the_rate_per_s": {"ωB97M-V": -18.5, "PBE0-D3(BJ)": -16.7, "r²SCAN-D4": -14.9, "ωB97M(2)": -18.6, "CCSD(T)": -18.2}, "spread_across_methods_in_powers_of_ten": 3.7, "in_ωB97M-V": {"set_by": "the products' parting", "ΔH_kJ_per_mol": 346, "log10_of_the_prefactor_of_exp(−ΔH/RT)_per_s": 19.6}}, "300 °C": {"log10_of_the_rate_per_s": {"ωB97M-V": -11.8, "PBE0-D3(BJ)": -10.2, "r²SCAN-D4": -8.8, "ωB97M(2)": -11.8, "CCSD(T)": -11.5}, "spread_across_methods_in_powers_of_ten": 3.0, "in_ωB97M-V": {"set_by": "the products' parting", "ΔH_kJ_per_mol": 344, "log10_of_the_prefactor_of_exp(−ΔH/RT)_per_s": 19.6}}, "400 °C": {"log10_of_the_rate_per_s": {"ωB97M-V": -7.1, "PBE0-D3(BJ)": -5.7, "r²SCAN-D4": -4.5, "ωB97M(2)": -7.1, "CCSD(T)": -6.8}, "spread_across_methods_in_powers_of_ten": 2.6, "in_ωB97M-V": {"set_by": "the products' parting", "ΔH_kJ_per_mol": 342, "log10_of_the_prefactor_of_exp(−ΔH/RT)_per_s": 19.5}}}, "species": [{"species": "Hf(SiCl3)(NMe2)3", "name": "tris(dimethylamido)(trichlorosilyl)hafnium", "formula": "C6H18Cl3HfN3Si", "spin": "singlet", "starts_relaxed": {"by the learned potential": 32, "by DFT, until clearly higher": 1}, "in_PBE0-D3(BJ)": {"bonds_to_the_centre": [{"ligand": "SiCl3", "count": 1, "distances_Å": {"Hf–Si": 2.73}, "bond_order": 0.67, "relaxed_force_constant_N_per_m": 104, "ligand's_intrinsic_charge_e": -0.46}, {"ligand": "NMe2", "count": 3, "distances_Å": {"Hf–N": 2.005}, "bond_order": 1.07, "relaxed_force_constant_N_per_m": 334, "ligand's_intrinsic_charge_e": -0.24}], "angles_degrees": {"N–Hf–N": [115], "N–Hf–Si": [103, 104]}, "centre's_charge_e": {"intrinsic": 1.17, "Bader": 2.27}, "dipole_moment_D": 6.16, "highest_filled_level_eV": -6.7, "orbital_gap_eV": 5.85, "zero_point_energy_kJ_per_mol": 658.3, "entropy_at_298_K_J_per_mol_K": 662, "strongest_harmonic_infrared_bands_[cm⁻¹,km/mol]": [[519, 331], [977, 282], [1299, 134], [2990, 323], [3034, 146]], "atoms_Å": "Hf 0.000 0.000 0.000; Cl 3.513 2.007 0.128; Si 1.893 1.459 1.318; Cl 2.742 0.470 2.943; Cl 1.183 3.254 2.105; C 1.173 -2.498 0.851; N 0.919 -1.745 -0.361; C 1.418 -2.404 -1.539; H 0.664 -3.470 0.845; H 0.830 -1.948 1.737; H 2.246 -2.673 0.996; H 2.504 -2.553 -1.487; H 0.957 -3.392 -1.669; H 1.199 -1.817 -2.433; C -2.095 -1.155 2.106; N -1.510 -0.105 1.315; C -2.137 1.181 1.542; H -2.000 -0.950 3.180; H -3.165 -1.270 1.887; H -1.611 -2.111 1.899; H -1.639 1.972 0.964; H -2.067 1.482 2.594; H -3.196 1.178 1.254; C 0.740 1.145 -2.547; N -0.382 1.101 -1.631; C -1.500 1.886 -2.084; H 0.488 0.720 -3.527; H 1.095 2.171 -2.698; H 1.595 0.581 -2.151; H -1.231 2.944 -2.194; H -1.864 1.537 -3.060; H -2.331 1.819 -1.380"}}, {"species": "Hf(NMe2)3", "name": "tris(dimethylamido)hafnium", "formula": "C6H18HfN3", "spin": "doublet", "⟨S²⟩_in_ωB97M-V": 0.752, "starts_relaxed": {"by the learned potential": 32, "by DFT, until clearly higher": 1}, "in_PBE0-D3(BJ)": {"bonds_to_the_centre": [{"ligand": "NMe2", "count": 3, "distances_Å": {"Hf–N": 2.024}, "bond_order": 1.01, "relaxed_force_constant_N_per_m": 302, "ligand's_intrinsic_charge_e": -0.33}], "angles_degrees": {"N–Hf–N": [120]}, "centre's_charge_e": {"intrinsic": 0.98, "Bader": 1.86}, "centre's_intrinsic_spin_population": 1.04, "dipole_moment_D": 0.32, "highest_filled_level_eV": -4.0, "orbital_gap_eV": 3.04, "zero_point_energy_kJ_per_mol": 639.5, "entropy_at_298_K_J_per_mol_K": 534, "strongest_harmonic_infrared_bands_[cm⁻¹,km/mol]": [[984, 354], [1293, 151], [2971, 678], [3010, 225], [3069, 131]], "atoms_Å": "Hf 0.000 0.000 0.000; C 2.575 1.302 -0.858; N 1.780 0.101 -0.957; C 2.414 -0.897 -1.779; H 2.723 1.781 -1.837; H 3.569 1.097 -0.437; H 2.100 2.036 -0.198; H 3.382 -1.215 -1.366; H 2.600 -0.523 -2.796; H 1.783 -1.784 -1.875; C -2.120 1.656 1.350; N -0.992 1.705 0.450; C -0.739 3.041 -0.024; H -1.969 2.306 2.224; H -3.052 1.972 0.860; H -2.275 0.643 1.735; H 0.094 3.054 -0.732; H -1.612 3.456 -0.546; H -0.493 3.728 0.798; C -0.179 -3.003 0.102; N -0.945 -1.782 0.170; C -2.350 -2.036 0.350; H 0.892 -2.793 0.006; H -0.301 -3.609 1.011; H -0.474 -3.627 -0.754; H -2.553 -2.567 1.292; H -2.920 -1.104 0.363; H -2.756 -2.652 -0.465"}}, {"species": "SiCl3", "name": "trichlorosilyl radical", "formula": "Cl3Si", "smiles": "Cl[Si](Cl)Cl", "spin": "doublet", "⟨S²⟩_in_ωB97M-V": 0.752}], "run_times": ["search over shapes, conformers and spins, with the learned potential OrbMol-v2, 3 runs (4 to 32 atoms): 11 to 362 s each on 4 vCPUs (AMD EPYC).", "PBE0-D3(BJ) relaxations and vibrations, in the DFT code, 2 runs (28 to 32 atoms): 367 to 875 s each on 16 vCPUs (AMD EPYC).", "single points in four functionals, with PBE0's charges and bond orders, in the DFT code, 2 runs (28 to 32 atoms): 234 to 290 s each on 16 vCPUs (AMD EPYC).", "PBE0-D3(BJ) relaxations and vibrations, in the DFT code (4 atoms): 72 s on 4 vCPUs (AMD EPYC).", "single points in four functionals, with PBE0's charges and bond orders, in the DFT code (4 atoms): 17 s on 4 vCPUs (AMD EPYC).", "PBE0 single points without and with spin–orbit coupling, in the DFT code (32 atoms): 47 s on 16 vCPUs (AMD EPYC).", "CCSD(T) in a triple-zeta basis, and MP2 in a quadruple-zeta one, in the DFT code (32 atoms): 86 s on one H200.", "PBE0 single points without and with spin–orbit coupling, in the DFT code (28 atoms): 122 s on 8 vCPUs (AMD EPYC).", "CCSD(T) in a triple-zeta basis, and MP2 in a quadruple-zeta one, in the DFT code (28 atoms): 174 s on one H100.", "PBE0 single points without and with spin–orbit coupling, in the DFT code (4 atoms): 14 s on 4 vCPUs (AMD EPYC).", "CCSD(T) in a triple-zeta basis, and MP2 in a quadruple-zeta one, in the DFT code (4 atoms): 16 s on 8 vCPUs (AMD EPYC).", "PBE0-D3(BJ) single points of the two unrelaxed fragments, in the DFT code (28 atoms): 29 s on 16 vCPUs (AMD EPYC)."]}